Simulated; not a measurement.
{"film": "amorphous In–Zn oxide (In:Zn = 1:5)", "defect": "one added H", "method": "Plane-wave PAW DFT in VASP 6.6.1, with the potentials In_d, Ga_d_GW, Zn, O and H, at 450 eV, in a periodic amorphous cell of about 72 metal atoms, made self-consistent at the one k-point (¼, ¼, ¼). Each run begins with a rough one in PBEsol, which in a charged cell gives a BRMIX warning, as it starts from neutral atoms. Every run is a single point at a structure that r²SCAN relaxed in our DFT code, in a cell that a learned potential had quenched. A defect's structure is a minimum from a search about one site. It needn't be the lowest there, nor its charge the stable one. The cell has one defect for about 100 O, and a uniform background cancels any charge. Its O are matched to the perfect film's by the least movement, which also names any vacant site, and a distance from the defect is from the nearest of that site and its H. r²SCAN and LAK are meta-GGAs, and HSE06 is a screened hybrid. A quadrupole coupling, as NMR sees it, is C_Q = eQV_zz/h, where V_zz is the largest principal value in size of the electric field gradient at the nucleus, with the atoms at rest and no spin. η is that tensor's asymmetry, from 0 to 1, and near 1 the sign of C_Q means little. Q is 2.85783 for ²H, −25.58 for ¹⁷O, 772 for ¹¹⁵In, 107 for ⁷¹Ga and 122 for ⁶⁷Zn, in mb (Pyykkö, Mol. Phys. 116, 1328, 2018), the last good to 8%. The cores are frozen, so their polarisation is left out. The atoms described are any H, any hydroxyl's O, the nearest metal to any H on metal and, where electrons are trapped, the nearby metal or pair of metals whose spheres gain most s electrons in r²SCAN. Beside an H, those must also match the metals that hold the electrons in our DFT code. If that leaves no O or no metal, the most changed one is added, which is that within 4 Å whose 1s level the defect moves most, up or down. In, Ga and Zn count as bonded to O within 2.65, 2.35 and 2.5 Å, and to H within 2.45, 2.2 and 2.25, and H to O within 1.3.", "film's_making": "The film is modelled by 6 cubic, periodic and stoichiometric cells of 150 atoms, with no surface and no hydrogen of their own. A learned potential cooled each from a melt, at 30 K/ps from 1,900 to 700 K, at no pressure. Most compositions were cooled more slowly, but those like this one then tend to crystallise. 2 more of this film's cells were dropped for beginning to crystallise. r²SCAN relaxed the cells to zero pressure, though a cube keeps a shear stress of about 1 GPa, and aged them: it put a vacancy (neutral, and +2) or a proton at each O, or a hydride beside each metal atom, relaxed, undid that and relaxed again, and kept any form that was over 0.04 eV lower with no O–O or metal–metal bond. A wider search can still find lower ones. A sputtered or ALD film isn't made so, and its structure may differ.", "known_errors": "Against PySCF's r²SCAN with all electrons in 11 small molecules, the gradients at In, Ga and Zn were on average 10 to 12% too small with the usual potentials, and 2 to 4% with semicore ones, which free the next s and p shells. With either they were about 4% too small at O, and 3% too large at H. In four cells of amorphous InGaZnO₄, semicore potentials raised In's by 10%, Ga's by 9% and Zn's by 4%. No value here is corrected for that. In five defects' cells with the usual potentials, a cutoff of 600 eV or four k-points moved an element's in r²SCAN by under 1% on average. No larger cell was tried, and no second code has repeated a film.", "lab_check": "Against seven measured couplings of Zn, Ga and O in crystalline oxides and hydroxides, r²SCAN's median miss was 20%, which misses our bar of 15%, LAK's 20% and HSE06's 18%. r²SCAN's were 20 to 26% too small at three Ga, 43% at the one Zn, and up to 17% too large at three O. With semicore potentials, which we tried afterwards, its median miss was 18%. We found none at In or H, or in a film.", "series": "Quadrupole couplings: added H atoms in amorphous In–Zn oxide (In:Zn = 1:5)", "cell": {"name": "cell 1, site 148", "atoms_with_no_defect": "In12 Zn60 O78", "side_Å": 12.31, "film's_density_g/cm³": 5.92}, "charge": "−1", "hydrogen_is": "a hydroxyl", "atoms_within_4_Å_of_the_defect_or_described_below,_by_their_numbers_in_this_cell,_xyz_in_Å": "H 150: 0.00 0.00 0.00; O 90: 0.73 -0.72 -0.04; O 143: -1.07 1.02 0.35; Zn 34: 2.01 0.01 1.31; Zn 13: -0.32 -2.41 -0.31; Zn 62: 0.20 2.01 1.45; Zn 41: 1.42 -1.10 -1.90; Zn 44: -0.82 2.21 -1.22; In 1: -2.56 -0.23 0.82; O 118: -2.05 -1.60 -0.82; O 109: 0.93 2.59 -0.30; O 106: -1.33 -1.19 2.41; O 148: 1.40 0.74 -2.61; Zn 42: -1.73 -0.72 -2.55; Zn 70: 0.23 -0.14 3.20; Zn 14: 2.42 1.81 -1.30; O 111: 3.33 0.66 0.01; O 105: -1.47 1.25 -2.84; O 149: -0.22 -1.92 -2.86; O 98: 1.41 -3.31 -0.51; O 78: 3.11 -1.44 2.04", "about_this_form": ["A wider search in r²SCAN has since found a lower form at this site and charge.", "Its H is bonded as at charge +1, and metals nearby trap the two further electrons. Except in Ga-rich films with no In, such forms nearly always lie over their site's form at +1 in HSE06, even with the Fermi level at the conduction edge.", "The film doesn't go back once this defect is undone, so its changes include a lasting rearrangement."], "nuclei": [{"nucleus": "²H of atom 150", "is": "a hydroxyl's H", "neighbours_(and_how_many_O_each_metal_has)": "nearest O at 1.021 and 1.52 Å; its O has Zn at 2.00 Å (3 O), Zn at 2.01 Å (4 O), Zn at 2.02 Å (4 O)", "C_Q_MHz": {"r²SCAN": 0.145, "LAK": 0.14, "HSE06": 0.145}, "η": {"r²SCAN": 0.1, "LAK": 0.11, "HSE06": 0.1}}, {"nucleus": "¹⁷O of atom 90", "is": "a hydroxyl's O", "neighbours_(and_how_many_O_each_metal_has)": "Zn at 2.00 Å (3 O), Zn at 2.01 Å (4 O), Zn at 2.02 Å (4 O); H at 1.021 Å", "from_the_defect_Å": 1.02, "in_the_perfect_film": "Zn at 1.91 Å (4 O), Zn at 1.92 Å (4 O), Zn at 1.93 Å (4 O), Zn at 1.95 Å (4 O)", "moved_from_there_Å": 2.8, "in_the_perfect_film_in_r²SCAN": {"C_Q_MHz": 0.76, "η": 0.7}, "C_Q_MHz": {"r²SCAN": 3.3, "LAK": 3.31, "HSE06": 3.39}, "η": {"r²SCAN": 0.72, "LAK": 0.91, "HSE06": 0.7}}, {"nucleus": "⁶⁷Zn of atom 62", "is": "a metal with a share of the trapped electrons", "neighbours": "O at 1.95, 1.97 and 1.99 Å; nearest metal Zn at 2.63 Å", "from_the_defect_Å": 2.49, "in_the_perfect_film": "O at 1.94, 1.95, 1.96 and 1.98 Å; nearest metal Zn at 2.84 Å", "moved_from_there_Å": 0.4, "s_electrons_gained_in_r²SCAN": 0.04, "in_the_perfect_film_in_r²SCAN": {"C_Q_MHz": 11.6, "η": 0.39}, "C_Q_MHz": {"r²SCAN": 7.7, "LAK": 7.8, "HSE06": 7.8}, "η": {"r²SCAN": 0.98, "LAK": 0.89, "HSE06": 0.95}}], "other_atoms_within_4_Å": {"columns": "the atom (and its neighbours), its distance from the defect in Å, C_Q in MHz in the perfect film in r²SCAN, the same here in r²SCAN, LAK and HSE06, and η here in r²SCAN", "rows": ["O 143 (InZn2, was InZn3) 1.52 3.95 -3.31 -3.04 -3.58 0.99", "Zn 34 (3 O, was 4 O) 2.40 14.1 9.4 9.7 9.9 0.08", "Zn 13 (4 O) 2.45 -18.8 36.5 37.2 36.9 0.25", "Zn 41 (4 O) 2.62 15.0 -12.6 -12.9 -13.0 0.94", "Zn 44 (4 O, was 5 O) 2.65 16.6 16.8 17.1 17.1 0.07", "In 1 (5 O) 2.70 -321 -360 -359 -381 0.58", "O 118 (InZn3) 2.73 -3.07 -1.33 -1.29 -1.32 0.52", "O 109 (Zn4) 2.77 -1.38 1.89 1.81 1.94 0.63", "O 106 (InZn3, was Zn4) 3.00 -2.29 -1.10 -1.06 -1.17 0.44", "O 148 (Zn4) 3.06 -2.38 1.01 1.01 1.03 0.82", "Zn 42 (4 O, was 5 O) 3.17 25.8 18.7 19.0 19.1 0.76", "Zn 70 (3 O, was 4 O) 3.21 16.9 8.6 9.1 9.1 0.54", "Zn 14 (4 O) 3.29 -11.3 13.2 13.4 13.5 0.85", "O 111 (Zn4) 3.40 -2.30 -2.08 -2.03 -2.12 0.88", "O 105 (InZn3) 3.43 -3.68 -3.12 3.04 -3.27 1.00", "O 149 (InZn3) 3.46 -2.68 -1.85 -1.79 -1.93 0.85", "O 98 (Zn4) 3.63 1.57 1.54 1.45 1.60 0.84", "O 78 (InZn3) 3.99 2.05 1.92 1.90 1.98 0.75"]}, "run_times": ["r²SCAN ground state, with core levels and field gradients, in VASP, 2 runs (150 to 151 atoms): 467 to 479 s each on 16 vCPUs (AMD EPYC).", "LAK ground state, with core levels and field gradients, in VASP (151 atoms): 422 s on 16 vCPUs (Intel Xeon).", "HSE06 ground state, with core levels and field gradients, in VASP (151 atoms): 1,151 s on 16 vCPUs (Intel Xeon)."]}